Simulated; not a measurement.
{"formula": "CsGaSe2", "space_group": "C2/c", "property": "band gap under pressure", "method": {"name": "r²SCAN+rVV10, from cells of slightly less and more volume with the shape and atoms relaxed, at 0 K", "program": "dft", "known_error": "In our tests of r²SCAN on nine mostly stiff crystals without moments, the gap's dE/d ln V was on average 1.0 eV from the measured one and its dE/dP 7 meV per GPa, though a soft crystal's error per GPa can be many times that."}, "notes": ["The remaining notes are on the crystal's structure and ground state.", "The gap in r²SCAN+rVV10 is typically 20 to 30% too narrow, by our tests."], "structure": {"cell": {"a": 11.02, "b": 11.02, "c": 16.82, "beta": 99.47}, "sites": [["Cs", "8f", 0.0378, 0.1875, 0.3992], ["Cs", "8f", 0.2133, 0.438, 0.1033], ["Ga", "8f", 0.1037, 0.1889, 0.6714], ["Ga", "8f", 0.143, 0.4356, 0.8286], ["Se", "4e", 0, 0.4301, 0.25], ["Se", "4e", 0, 0.9453, 0.25], ["Se", "8f", 0.0422, 0.3124, 0.9186], ["Se", "8f", 0.2085, 0.0624, 0.5843], ["Se", "8f", 0.2424, 0.1879, 0.2498]], "relaxed_in": "r²SCAN+rVV10", "starting_structure": "a calculated one from the Materials Cloud three-dimensional crystals database, as copied in the data set Massive Atomic Diversity"}, "values": {"gap_slope_with_pressure_meV_per_GPa": 125, "gap_slope_with_log_volume_eV": -3.47, "least_direct_gap_slope_with_log_volume_eV": -3.47, "hydrostatic_bulk_modulus_GPa": 27.8}, "ground_state": {"method": "r²SCAN+rVV10", "program": "dft", "energy_above_hull_meV_per_atom": 0, "band_gap_eV": 2.43, "magnetic_order": "none"}, "notes_on_the_results": {"notes": ["With 2% less and more volume (steps of 0.02 in ln V), and the shape and atoms relaxed, the pressure changes by +0.59 and −0.53 GPa, which is a bulk modulus of 27.8 GPa. Each 1% of volume changes a by 0.34%, b by 0.34% and c by 0.31%, and the angles too.", "The r²SCAN+rVV10 gap changes by +71 meV when squeezed and by −68 meV when stretched, so dE/d ln V is −3.47 eV and dE/dP is 124.9 meV per GPa.", "The gap stays direct, so the least direct gap has nearly the same slope."]}, "run_times": {"this_property": ["r²SCAN+rVV10 relaxation in a fixed cell, 7 runs (32 atoms, 48 k-points): from 46 s (4 steps) to 2.3 min (5 steps) on 16 vCPUs, summing to 10 min.", "r²SCAN+rVV10 single point with band energies, 3 runs (32 atoms, bands at 31 k-points): from 34 s to 54 s (both of those: 12 k-points) on 16 vCPUs (Intel Xeon), summing to 2.2 min.", "Together these used 3.4 vCPU-hours."]}}